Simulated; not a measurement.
{"formula": "Pb2SbBr", "space_group": "R-3m", "property": "Mössbauer parameters", "of": {"nucleus": "121Sb"}, "method": {"name": "r²SCAN+rVV10", "program": "dft", "known_error": "In our tests its isomer shifts missed 16 measured ones by 0.5 mm/s on average, and its quadrupole couplings missed 83 measured ones of various elements, three of them Sb's, by 10% in the median."}, "notes": ["The parameters are for atoms at rest. Velocities are for the γ ray of 37.13 keV. The coupling is eQVzz, for the ground level's tabulated quadrupole moment Q of −543 mb (Stone, IAEA, INDC(NDS)-0833, 2021).", "The isomer shift is against InSb, from the density at the nucleus by a straight line that is fitted to the measured shifts of 16 sites. In our tests that line put InSb itself at +0.47 mm/s, and not at zero. How well it ranks similar crystals hasn't been tested.", "Spin–orbit coupling is left out, which can move the gradients at and beside Pb and Sb. In our tests it moved some heavy elements' by next to nothing, and Bi's in Bi₂Se₃ by over half."], "caution": "The crystal's structure or ground state is in some doubt; see the notes after the results.", "structure": {"cell": {"a": 4.554, "c": 22.083}, "sites": [["Pb", "6c", 0, 0, 0.2577], ["Sb", "3a", 0, 0, 0], ["Br", "3b", 0, 0, 0.5]], "relaxed_in": "r²SCAN+rVV10", "starting_structure": "a calculated one from the Alexandria database"}, "values": {"sites": {"Sb": {"isomer_shift_mm_per_s": 0.25, "quadrupole_coupling_mm_per_s": 2.01, "Vzz_1e21_V_per_m2": -4.58, "asymmetry": 0, "Vzz_axis": "along c"}}}, "ground_state": {"method": "r²SCAN+rVV10", "program": "dft", "energy_above_hull_meV_per_atom": 0, "magnetic_order": "none"}, "notes_on_the_results": {"notes": ["By Löwdin's projections, Sb's valence shell holds 1.59 s and 3.65 p electrons, of which the p orbital along the axis of Vzz holds 1.25 electrons, and the two across it 1.20 each on average. These counts move charge from anions to cations, so they compare only between sites with like neighbours, and to about 0.03 electron. In our tests an imbalance of under 0.2 electron followed the gradient poorly. In a few test crystals an s electron was worth about −19 mm/s of shift, and a p electron +1.", "The remaining notes are on the crystal's structure and ground state.", "The ground state's bands, in r²SCAN+rVV10, touch or overlap only slightly, and that functional can close a real gap.", "Spin–orbit coupling takes the ground state's density of states at the Fermi level from 0.00 to 0.03 per eV per atom."]}, "run_times": {"this_property": ["r²SCAN+rVV10 single point with electric field gradients, 2 runs (4 atoms): 12 s (2,916 k-points) and 33 s (8,000 k-points) on 16 vCPUs (Intel Xeon).", "r²SCAN+rVV10 single point (4 atoms, 1,728 k-points): 46 s on 4 vCPUs (Intel Xeon).", "Together these used 15 vCPU-minutes."]}}